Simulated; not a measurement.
{"formula": "YSc2Zr3N6", "space_group": "C2/m", "property": "orbital make-up of the electronic states", "method": {"name": "r²SCAN, with Löwdin's projections of the states", "program": "our DFT code", "known_error": "In our tests on 61 crystals, our DFT code and VASP agreed within 0.05 eV on a centre and 1 point on a share nine times in ten, but another choice of orbitals often changes a share by 10 to 60% of itself, and typically moves a centre by 0.1 eV, or by 0.3 for an early metal's d and 0.7 for a metal's p."}, "notes": ["Our DFT code projects the states on free atoms' orbitals, made orthogonal by Löwdin's method, and our own script averages over energy, so counts and shares are approximate.", "A shell's centre is the mean energy of the middle 80% of its filled states, over all its element's atoms, and its marks are the means around their 10% and 90% points. Its count includes its share of the bonds, so a formally empty shell has one too.", "What a shell has below the lowest energy that is counted, as in the 2s bands of N, O and F, is left out, so its count can be short.", "Energies are from the Fermi level, and states are counted down to −12 eV. A shell may have gaps between its marks, so its centre is a mean and needn't be a level. Weight in a distant band can pull a mark far out, and the centre too.", "Densities of states are of both spins, and are converged to about 5%, except beside narrow peaks and in dips. Those at the Fermi level are averaged over about 0.1 eV, so beside a steep edge they take in its tail.", "The rest of the states lies in shells that aren't named, such as most elements' outer s, or in no orbital, as between the atoms. Most metals' empty p shells aren't projected on, so their neighbours' counts and shares take in part of that weight.", "The d shells of Y and Sc are wide enough to take in part of the neighbours' states, so their weight in the filled states and at the Fermi level can be too high."], "structure": {"cell": {"a": 5.637, "b": 9.762, "c": 5.65, "beta": 109.46}, "sites": [["Y", "2a", 0, 0, 0], ["Sc", "4g", 0, 0.3333, 0], ["Zr", "2d", 0, 0.5, 0.5], ["Zr", "4h", 0, 0.1679, 0.5], ["N", "4i", 0.2574, 0, 0.7443], ["N", "8j", 0.2431, 0.3286, 0.7433]], "relaxed_in": "r²SCAN", "starting_structure": "a calculated one from the Alexandria database"}, "values": {"filled_shells": {"Y 4d": {"electrons_per_atom": 1.7, "centre_eV": -4.14, "lower_mark_eV": -6.2, "upper_mark_eV": -0.7}, "Sc 3d": {"electrons_per_atom": 1.5, "centre_eV": -3.88, "lower_mark_eV": -5.8, "upper_mark_eV": -0.6}, "Zr 4d": {"electrons_per_atom": 2.3, "centre_eV": -4.33, "lower_mark_eV": -6.2, "upper_mark_eV": -0.7}, "N 2p": {"electrons_per_atom": 4.2, "centre_eV": -4.6, "lower_mark_eV": -6.0, "upper_mark_eV": -3.3}}, "states_at_the_fermi_level_per_eV_per_atom": 0.25, "mean_states_per_eV_per_atom_in_ranges_from_the_fermi_level": {"−1.5 to 0 eV": 0.15, "−0.3 to 0 eV": 0.23, "0 to 0.3 eV": 0.25, "0 to 1.5 eV": 0.34}, "shares_at_the_fermi_level_percent": {"Zr 4d": 50, "Sc 3d": 20, "N 2p": 18, "Y 4d": 9, "the rest": 3}, "states_at_the_fermi_level_per_eV_per_atom_of_its_element": {"Y 4d": 0.27, "Sc 3d": 0.29, "Zr 4d": 0.49, "N 2p": 0.087}}, "ground_state": {"method": "r²SCAN", "program": "our DFT code", "energy_above_hull_meV_per_atom": 26, "magnetic_order": "none"}, "notes_on_the_results": {"notes": ["Within 1.5 eV of the Fermi level the density of states, per eV and atom and averaged over about 0.1 eV, is highest (0.43) at +1.40 eV. Within 1.5 eV of the Fermi level it is lowest (0.071) at the lower end of that range."]}, "run_times": {"this_property": ["Our DFT code, r²SCAN single point with density of states (12 atoms, 448 k-points, 2,548-point k-mesh for the density of states): 35 s on 16 vCPUs (AMD EPYC)."]}}